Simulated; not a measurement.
{"formula": "Sr2Rh4GeSb3", "space_group": "P-4m2", "property": "Bader charges", "method": {"name": "r²SCAN, with Bader's analysis of the density", "program": "our DFT code", "known_error": "In our tests on over 100 crystals, our DFT code's and VASP's mean charges of an element differed by 0.01 e in the median, and by about 0.3 e at most, in perchlorates, where our DFT code's match a calculation with all the electrons."}, "notes": ["Sites are numbered by element in the order of the structure's list, and are given only where an element's atoms differ by 0.05 e or more.", "A Bader charge is not an oxidation state: in a salt it's usually smaller, and in an alloy it also counts how the atoms share the space.", "Our own script averages the atoms' charges, and gives any maximum of the density on a bond between two like atoms of a non-metal or metalloid to those atoms.", "Electrons between the atoms, as in an electride, count as an atom's unless the density has a maximum there.", "The values leave out spin–orbit coupling."], "caution": "The crystal's structure or ground state is in some doubt; see the notes after the results.", "structure": {"cell": {"a": 4.472, "c": 10.627}, "sites": [["Sr", "2g", 0, 0.5, 0.2568], ["Rh", "1a", 0, 0, 0], ["Rh", "1b", 0.5, 0.5, 0], ["Rh", "2g", 0, 0.5, 0.6194], ["Ge", "1c", 0.5, 0.5, 0.5], ["Sb", "1d", 0, 0, 0.5], ["Sb", "2g", 0, 0.5, 0.8674]], "relaxed_in": "r²SCAN", "starting_structure": "a calculated one from the Alexandria database"}, "values": {"mean_charges_e": {"Sr": 1.41, "Rh": -0.75, "Ge": 0.03, "Sb": 0.06}, "charges_of_unlike_sites_e": {"Rh1": -0.59, "Rh2": -0.59, "Rh3": -0.92, "Sb1": 0.16, "Sb2": 0.01}, "mean_basin_volumes_Å3": {"Sr": 18.3, "Rh": 21.8, "Ge": 18.6, "Sb": 23.5}}, "ground_state": {"method": "r²SCAN", "program": "our DFT code", "energy_above_hull_meV_per_atom": 34, "magnetic_order": "ferromagnetic", "kind_of_order_is_decided_in_this_method": false}, "notes_on_the_results": {"notes": ["The remaining notes are on the crystal's structure and ground state.", "The magnetic order is undecided, since the lowest states are too close to rank with confidence. DFT often gives a metal weak moments that the real one lacks, so this one's may not be real."]}, "run_times": {"this_property": ["Our DFT code, r²SCAN single point with Bader charges (10 atoms, 512 k-points, spin-polarised): 41 s on 16 vCPUs (AMD EPYC)."]}}